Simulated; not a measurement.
{"formula": "K2TeO4", "space_group": "Fddd", "property": "band gap", "method": {"name": "HSE06, without phonons or spin–orbit coupling, but for the values that name the coupling", "program": "dft", "known_error": "In our tests on crystals other than halides to which it gave 4 to 6 eV, HSE06 missed 14 measured band gaps by 0.4 eV on average, nearly always too narrow, and 28 edges of absorption by as much, either way."}, "notes": ["HSE06's band edges were sought on its k-mesh, at points where the ground state's bands lie at or near their edges, and where its own levels pointed to a narrower gap. So a place that symmetry doesn't fix is usually taken from those bands, and is only rough.", "The change that spin–orbit coupling makes to the gap is from HSE06 made self-consistent with it.", "Coordinates of k are in the reciprocal axes of the conventional cell."], "caution": "The crystal's structure or ground state is in some doubt; see the notes after the results.", "structure": {"origin_choice": 2, "cell": {"a": 6.933, "b": 11.313, "c": 14.29}, "sites": [["K", "16f", 0.125, 0.4452, 0.125], ["Te", "8a", 0.125, 0.125, 0.125], ["O", "32h", 0.0259, 0.2775, 0.4454]], "relaxed_in": "r²SCAN", "starting_structure": "a calculated one from the Alexandria database"}, "values": {"band_gap_eV": 4.71, "gap_type": "indirect", "valence_top_at": "near k = (0, 0.53, 0)", "conduction_bottom_at": "Γ", "least_direct_gap_eV": 4.77, "least_direct_gap_at": "Γ", "band_gap_with_spin_orbit_eV": 4.71, "least_direct_gap_with_spin_orbit_eV": 4.78}, "ground_state": {"method": "r²SCAN", "program": "dft", "energy_above_hull_meV_per_atom": 35, "band_gap_eV": 3.48, "band_gap_with_spin_orbit_eV": 3.49, "magnetic_order": "none"}, "notes_on_the_results": {"notes": ["At their nearest, the two edges' k-points lie 0.30 Å⁻¹ apart.", "The remaining notes are on the crystal's structure and ground state.", "The crystal lies 35 meV per atom above another structure of this formula, one from our own calculations in space group C2/c."]}, "run_times": {"this_property": ["HSE06 single point with band energies, 2 runs (14 atoms, 3×3×3 k-mesh): 14 s (bands at 1 k-point) and 17 s (bands at 6 k-points) on 16 vCPUs (AMD EPYC).", "HSE06+SOC single point with band energies (14 atoms, 3×3×3 k-mesh, bands at 1 k-point): 84 s on 16 vCPUs (AMD EPYC).", "Together these used 31 vCPU-minutes."]}}